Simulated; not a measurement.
{"reaction": "Hf(iPr)(NMe2)3 → Hf(NMe2)3 + iPr", "what": "Loss of iPr from tris(dimethylamido)(isopropyl)hafnium as a radical, in the gas", "ligands": {"iPr": "isopropyl", "NMe2": "dimethylamido"}, "about": "Each species is calculated as one uncharged molecule in vacuum, in its lowest form found, whatever its form in a real solid, liquid or vapour. Molecules are chosen to fill series, and some have never been made.", "series": ["Loss of iPr from M(iPr)(NMe2)3 as a radical, in the gas", "Loss of X from Hf(NMe2)3X as a radical, in the gas", "Loss of iPr from Hf(iPr)Z3 as a radical, in the gas"], "method": {"program": "The DFT code, in Gaussian basis sets, with all electrons and scalar relativity (X2C).", "structures": "Shapes, conformers and spins were searched with the learned potential OrbMol-v2. The lowest few of each spin were then relaxed in PBE0-D3(BJ), which also gave the harmonic vibrations. That used x2c-TZVPPall on C and H, and the energies' basis on other atoms.", "energies": "Single points on those structures, each with a search for lower electronic states, in x2c-TZVPPall (quadruple zeta from K on) with added diffuse functions, and with no counterpoise correction. Open shells are unrestricted, and so is a singlet where that lowers it. Each species has the spin that is lowest in ωB97M-V, which is the main method. ωB97M(2) is a double hybrid. Its second-order term can fail badly for a partly filled d shell, above all in the first row.", "CCSD(T)": "On restricted Hartree–Fock orbitals, in x2c-TZVPPall, plus MP2's change on going to x2c-QZVPPall with added diffuse functions. Hf to Hg instead have cc-pwCVTZ-PP and cc-pwCVQZ-PP, with core potentials. The valence is correlated, with any shells just under it, and the rest is frozen. It isn't extrapolated to a complete basis.", "thermal_terms": "An ideal gas at 1 bar, of rigid rotors with PBE0-D3(BJ)'s unscaled harmonic vibrations. The entropy of modes under about 100 cm⁻¹ is damped by Grimme's formula. Only one conformer counts, so entropies and free energies of floppy molecules are rough. All the methods share these terms, and the spin–orbit shift.", "charges_and_bond_orders": "Intrinsic charges and spin populations come from the DFT code's own form of intrinsic atomic orbitals, and bond orders are Wiberg–Mayer indices in similar orbitals.", "spin_orbit_coupling": "Its shift is that of self-consistent two-component PBE0, in a triple-zeta basis with spin–orbit core potentials on heavy atoms. A light degenerate radical has its first-order lowering instead, and a free F, Cl or Br atom has its hydride's shift plus that lowering (an atom's from the DFT code's built-in PBE atom)."}, "check_against_measurements": "This reaction counts as unchecked, as the check had too few cases like it. On 30 measured transition metals' bond enthalpies (nearly all to F, Cl or methyl, and none of them to Zr or Hf), ωB97M-V is off by a mean of 18 kJ/mol (4.8%), and passes the marks that were set beforehand.", "check_of_the_search": "Of 139 random reactions that were searched again, with 2.5 times the effort and other random starts, 0 of 263 species and 2 of 32 saddles came out over 4 kJ/mol lower. The largest fall in a barrier was 41 kJ/mol (13%). The reaction enthalpies moved by a mean of 0.1 kJ/mol (0.04%). That leaves out 1 whose repeat hadn't ended.", "products_less_reactants": {"enthalpy_at_298_K_kJ_per_mol": {"ωB97M-V": 297.4, "PBE0-D3(BJ)": 276.0, "r²SCAN-D4": 260.7, "ωB97M(2)": 298.9, "CCSD(T)": 294.0}, "agreement": "The 5 values agree on its sign. They span 38 kJ/mol, or 13% of ωB97M-V's.", "its_parts_kJ_per_mol": {"ωB97M-V electronic energy": 305.5, "spin–orbit shift": 0.4, "PBE0-D3(BJ) zero-point energy": -10.9, "heating to 298 K": 2.4}, "PBE0-D3(BJ)_entropy_at_298_K_J_per_mol_K": 191, "ωB97M-V_Gibbs_energy_at_1_bar_kJ_per_mol": {"298 K": 241, "500 K": 201, "700 K": 162}, "D3(BJ)_dispersion's_part_of_PBE0's_value_kJ_per_mol": 23.8}, "the_broken_bond_in_PBE0-D3(BJ)": {"ligand": "iPr", "distances_Å": {"Hf–C": 2.251}, "bond_order": 0.74, "relaxed_force_constant_N_per_m": 170, "ligand's_intrinsic_charge_e": -0.43, "ligand's_Bader_charge_e": -0.59, "electronic_energy_to_part_the_unrelaxed_fragments_kJ_per_mol": 332, "their_relaxation_afterwards_kJ_per_mol": {"the rest": -5, "the ligand": -42}}, "ceilings_on_the_rate": {"method": "A rough ceiling, as no path was searched: the equilibrium constant, times the rate at which the two products would rejoin if every collision of hard spheres 5 Å across did so, and at most kT/h. A barrier to rejoining, a change of spin or the need to line up makes the real rate lower, perhaps by powers of ten. It's the forward rate alone, in the high-pressure limit, so a small molecule at a reactor's pressure can be far slower, and a surface far faster. The rates aren't checked against measurements, and an error of 10 kJ/mol changes one 8-fold at 300 °C. The methods share their entropies, whose error can be tenfold too, and isn't in the spread.", "200 °C": {"log10_of_the_rate_per_s": {"ωB97M-V": -13.0, "PBE0-D3(BJ)": -10.6, "r²SCAN-D4": -8.9, "ωB97M(2)": -13.1, "CCSD(T)": -12.6}, "spread_across_methods_in_powers_of_ten": 4.2, "in_ωB97M-V": {"set_by": "the products' parting", "ΔH_kJ_per_mol": 296, "log10_of_the_prefactor_of_exp(−ΔH/RT)_per_s": 19.7}}, "300 °C": {"log10_of_the_rate_per_s": {"ωB97M-V": -7.3, "PBE0-D3(BJ)": -5.3, "r²SCAN-D4": -3.9, "ωB97M(2)": -7.4, "CCSD(T)": -7.0}, "spread_across_methods_in_powers_of_ten": 3.5, "in_ωB97M-V": {"set_by": "the products' parting", "ΔH_kJ_per_mol": 295, "log10_of_the_prefactor_of_exp(−ΔH/RT)_per_s": 19.6}}, "400 °C": {"log10_of_the_rate_per_s": {"ωB97M-V": -3.3, "PBE0-D3(BJ)": -1.6, "r²SCAN-D4": -0.4, "ωB97M(2)": -3.4, "CCSD(T)": -3.0}, "spread_across_methods_in_powers_of_ten": 3.0, "in_ωB97M-V": {"set_by": "the products' parting", "ΔH_kJ_per_mol": 294, "log10_of_the_prefactor_of_exp(−ΔH/RT)_per_s": 19.5}}}, "species": [{"species": "Hf(iPr)(NMe2)3", "name": "tris(dimethylamido)(isopropyl)hafnium", "formula": "C9H25HfN3", "spin": "singlet", "starts_relaxed": {"by the learned potential": 32, "by DFT, until clearly higher": 1}, "in_PBE0-D3(BJ)": {"bonds_to_the_centre": [{"ligand": "iPr", "count": 1, "distances_Å": {"Hf–C": 2.251}, "bond_order": 0.74, "relaxed_force_constant_N_per_m": 170, "ligand's_intrinsic_charge_e": -0.43}, {"ligand": "NMe2", "count": 3, "distances_Å": {"Hf–N": 2.024}, "bond_order": 1.0, "relaxed_force_constant_N_per_m": 309, "ligand's_intrinsic_charge_e": -0.31}], "angles_degrees": {"C–Hf–N": [104, 106, 107], "N–Hf–N": [112, 113]}, "centre's_charge_e": {"intrinsic": 1.35, "Bader": 2.37}, "dipole_moment_D": 1.5, "highest_filled_level_eV": -5.83, "orbital_gap_eV": 5.51, "zero_point_energy_kJ_per_mol": 881.4, "entropy_at_298_K_J_per_mol_K": 629, "strongest_harmonic_infrared_bands_[cm⁻¹,km/mol]": [[985, 343], [1295, 161], [2965, 237], [2971, 478], [3006, 267]], "atoms_Å": "Hf 0.000 0.000 0.000; C 0.132 -2.493 -1.999; C 1.008 -1.749 -0.996; C 2.339 -1.360 -1.634; H 0.657 -3.346 -2.451; H -0.171 -1.841 -2.826; H -0.781 -2.884 -1.543; H 1.227 -2.442 -0.166; H 3.011 -0.861 -0.928; H 2.878 -2.233 -2.027; H 2.193 -0.681 -2.480; C 1.545 -0.490 2.465; N 1.269 0.532 1.484; C 2.015 1.739 1.719; H 1.277 -0.168 3.482; H 2.606 -0.775 2.475; H 0.973 -1.403 2.255; H 3.100 1.561 1.693; H 1.781 2.491 0.962; H 1.782 2.176 2.700; C -2.217 -0.893 2.061; N -1.766 -0.693 0.709; C -2.760 -1.074 -0.264; H -1.450 -0.588 2.775; H -2.462 -1.947 2.257; H -3.121 -0.306 2.278; H -2.391 -0.927 -1.286; H -3.682 -0.483 -0.163; H -3.036 -2.134 -0.177; C 0.984 2.032 -1.927; N -0.226 1.442 -1.405; C -1.407 1.997 -2.011; H 1.087 1.872 -3.009; H 1.022 3.116 -1.748; H 1.873 1.595 -1.456; H -1.426 1.831 -3.098; H -2.308 1.548 -1.589; H -1.474 3.083 -1.849"}}, {"species": "Hf(NMe2)3", "name": "tris(dimethylamido)hafnium", "formula": "C6H18HfN3", "spin": "doublet", "⟨S²⟩_in_ωB97M-V": 0.752, "starts_relaxed": {"by the learned potential": 32, "by DFT, until clearly higher": 1}, "in_PBE0-D3(BJ)": {"bonds_to_the_centre": [{"ligand": "NMe2", "count": 3, "distances_Å": {"Hf–N": 2.024}, "bond_order": 1.01, "relaxed_force_constant_N_per_m": 302, "ligand's_intrinsic_charge_e": -0.33}], "angles_degrees": {"N–Hf–N": [120]}, "centre's_charge_e": {"intrinsic": 0.98, "Bader": 1.86}, "centre's_intrinsic_spin_population": 1.04, "dipole_moment_D": 0.32, "highest_filled_level_eV": -4.0, "orbital_gap_eV": 3.04, "zero_point_energy_kJ_per_mol": 639.5, "entropy_at_298_K_J_per_mol_K": 534, "strongest_harmonic_infrared_bands_[cm⁻¹,km/mol]": [[984, 354], [1293, 151], [2971, 678], [3010, 225], [3069, 131]], "atoms_Å": "Hf 0.000 0.000 0.000; C 2.575 1.302 -0.858; N 1.780 0.101 -0.957; C 2.414 -0.897 -1.779; H 2.723 1.781 -1.837; H 3.569 1.097 -0.437; H 2.100 2.036 -0.198; H 3.382 -1.215 -1.366; H 2.600 -0.523 -2.796; H 1.783 -1.784 -1.875; C -2.120 1.656 1.350; N -0.992 1.705 0.450; C -0.739 3.041 -0.024; H -1.969 2.306 2.224; H -3.052 1.972 0.860; H -2.275 0.643 1.735; H 0.094 3.054 -0.732; H -1.612 3.456 -0.546; H -0.493 3.728 0.798; C -0.179 -3.003 0.102; N -0.945 -1.782 0.170; C -2.350 -2.036 0.350; H 0.892 -2.793 0.006; H -0.301 -3.609 1.011; H -0.474 -3.627 -0.754; H -2.553 -2.567 1.292; H -2.920 -1.104 0.363; H -2.756 -2.652 -0.465"}}, {"species": "iPr", "name": "isopropyl radical", "formula": "C3H7", "smiles": "C[CH]C", "spin": "doublet", "⟨S²⟩_in_ωB97M-V": 0.754}], "run_times": ["search over shapes, conformers and spins, with the learned potential OrbMol-v2, 3 runs (10 to 38 atoms): 12 to 466 s each on 4 vCPUs (AMD EPYC, Intel Xeon).", "PBE0-D3(BJ) relaxations and vibrations, in the DFT code, 2 runs (28 to 38 atoms): 367 to 641 s each on 16 vCPUs (AMD EPYC).", "single points in four functionals, with PBE0's charges and bond orders, in the DFT code, 2 runs (28 to 38 atoms): 234 to 318 s each on 16 vCPUs (AMD EPYC).", "PBE0-D3(BJ) relaxations and vibrations, in the DFT code (10 atoms): 15 s on 4 vCPUs (AMD EPYC).", "single points in four functionals, with PBE0's charges and bond orders, in the DFT code (10 atoms): 28 s on 4 vCPUs (AMD EPYC).", "PBE0 single points without and with spin–orbit coupling, in the DFT code (38 atoms): 42 s on 16 vCPUs (AMD EPYC).", "CCSD(T) in a triple-zeta basis, and MP2 in a quadruple-zeta one, in the DFT code (38 atoms): 86 s on one H200.", "PBE0 single points without and with spin–orbit coupling, in the DFT code (28 atoms): 122 s on 8 vCPUs (AMD EPYC).", "CCSD(T) in a triple-zeta basis, and MP2 in a quadruple-zeta one, in the DFT code (28 atoms): 174 s on one H100.", "PBE0 single points without and with spin–orbit coupling, in the DFT code (10 atoms): 13 s on 4 vCPUs (AMD EPYC).", "CCSD(T) in a triple-zeta basis, and MP2 in a quadruple-zeta one, in the DFT code (10 atoms): 24 s on 8 vCPUs (AMD EPYC).", "PBE0-D3(BJ) single points of the two unrelaxed fragments, in the DFT code (28 atoms): 33 s on 16 vCPUs (AMD EPYC)."]}